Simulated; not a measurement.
{"formula": "CsBi4F13", "space_group": "I-4", "property": "spin–orbit splittings at the band edges", "method": {"name": "r²SCAN with spin–orbit coupling", "program": "dft", "known_error": "In our tests on 11 semiconductors with no atom heavier than tellurium, r²SCAN's split-off energies were typically 5% under the measured ones (in Carrier and Wei, arXiv:cond-mat/0403409), while its gaps are usually too narrow, and its spin splittings have had only one test against measurement (Sakano et al., arXiv:1205.3005)."}, "notes": ["The bands, and so the gap, were made self-consistent with spin–orbit coupling, with no atom moved.", "Coordinates of k are in the reciprocal axes of the conventional cell.", "The remaining notes are on the crystal's structure and ground state.", "Without spin–orbit coupling, the gap in r²SCAN of a compound of Pb, Bi or Po can be far wider than the real one, as it is in PbTe and Bi₂Te₃.", "With spin–orbit coupling a gap in r²SCAN is usually too narrow, so it needn't be nearer the real one than the gap without."], "values": {"r²SCAN_gap_without_the_coupling_eV": 5.61, "r²SCAN_gap_with_the_coupling_eV": 4.87, "valence_top_at": "near k = (0.25, 0.25, 0)", "conduction_bottom_at": "near k = (0.04, 0.06, 0.6)", "valence_spin_splitting_meV": 14, "conduction_spin_splitting_meV": 11}, "structure": {"cell": {"a": 9.289, "c": 6.562}, "sites": [["Cs", "2a", 0, 0, 0], ["Bi", "8g", 0.0429, 0.3049, 0.5013], ["F", "2c", 0, 0.5, 0.25], ["F", "8g", 0.0588, 0.3595, 0.8926], ["F", "8g", 0.0942, 0.8536, 0.6472], ["F", "8g", 0.1171, 0.7528, 0.2769]], "relaxed_in": "r²SCAN", "starting_structure": "a guess, made by putting other elements into another crystal's structure, and relaxing or resizing it with learned potentials"}, "ground_state": {"method": "r²SCAN", "program": "dft", "energy_above_hull_meV_per_atom": 12, "magnetic_order": "none"}, "notes_on_the_results": {"notes": ["Without the coupling, neither edge is a threefold level that lies clear of the other bands, so no split-off energy is given.", "Spins at the valence edge: the band's two branches lie 14 meV apart. The edge is a valley away from the k-points at which time reversal makes them meet, so it has no linear coefficient.", "Spins at the conduction edge: the band's two branches lie 11 meV apart. The edge is a valley away from the k-points at which time reversal makes them meet, so it has no linear coefficient. Of such points the band comes nearest to the edge at the zone-boundary point k = (0.5, 0, 0.5), 56 meV higher, near which its branches part by 2αk, with α of 0.31 eV Å roughly along [1 3 0], 0.18 roughly along [0 0 1], and 0.07 at right angles to both."]}, "run_times": {"this_property": ["r²SCAN+SOC single point with band energies (18 atoms, 32 k-points, with a search for the band edges over many further k-points): 66 s on 16 vCPUs (Intel Xeon)."]}}